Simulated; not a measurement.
{"formula": "NbV3Mo", "space_group": "C2/m", "property": "magnetic moments under pressure", "method": {"name": "r²SCAN, from cells of slightly less and more volume with the shape and atoms relaxed, at 0 K", "program": "dft", "known_error": "In our tests of r²SCAN on three strongly magnetic metals, the net moment's fall with pressure was within 12% of the measured one in two of them, but three times too small in YFe₂, and in 29 crystals whose d ln m/d ln V was 1 or more, another meta-GGA found no magnetic order in half, and typically differed by a factor of two in the rest."}, "caution": "The crystal's structure or ground state is in some doubt; see the notes after the results.", "structure": {"cell": {"a": 13.021, "b": 4.247, "c": 5.404, "beta": 99.31}, "sites": [["Nb", "4i", 0.1982, 0, 0.1437], ["V", "4i", 0.0008, 0, 0.7507], ["V", "4i", 0.1959, 0, 0.64], ["V", "4i", 0.4046, 0, 0.0496], ["Mo", "4i", 0.4009, 0, 0.5471]], "relaxed_in": "r²SCAN", "starting_structure": "a calculated one from the Alexandria database"}, "values": {"log_moment_slope_with_log_volume": 12.5, "hydrostatic_bulk_modulus_GPa": 166}, "ground_state": {"method": "r²SCAN", "program": "dft", "energy_above_hull_meV_per_atom": 78, "magnetic_order": "ferrimagnetic", "kind_of_order_is_decided_in_this_method": false}, "notes_on_the_results": {"notes": ["With 2% less and more volume (steps of 0.02 in ln V), and the shape and atoms relaxed, in the same magnetic order, the pressure changes by +3.41 and −3.24 GPa, which is a bulk modulus of 166 GPa. Each 1% of volume changes a by 0.30%, b by 0.44% and c by 0.25%, and the angles too.", "The integral of the spin density's size, which is 0.44 μB per atom, changes by −28.72% when squeezed and by +21.23% when stretched, so d ln m/d ln V is 12.49. The net moment changes by −0.017 and +0.031 μB per formula unit.", "The remaining notes are on the crystal's structure and ground state.", "DFT often gives a metal weak moments that the real one lacks, so this one's may not be real."]}, "run_times": {"this_property": ["r²SCAN relaxation in a fixed cell, 11 runs (10 atoms, 672 k-points, spin-polarised): from 65 s (2 steps) to 2.9 min (5 steps) on 16 vCPUs (Intel Xeon), summing to 22 min."]}}